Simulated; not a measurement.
{"formula": "Sr2ZnP2", "space_group": "Ibam", "property": "point defect", "of": {"defect": "C on P's site"}, "method": {"name": "r²SCAN+rVV10 supercell at one k-point, searched from several starting structures in PBEsol, corrected for its size, and set against HSE06's band edges", "program": "VASP 6.6.1, with our DFT code for the band edges and the permittivity, and pydefect 0.10.1 for the correction", "known_error": "Twenty-four acceptors' levels were 0.26 eV from measured ones on average, and mostly too deep; formation energies were 0.5 eV off for Schottky and Frenkel pairs, nearly all in halides, and a like calculation of neutral oxygen vacancies was 0.8 eV off."}, "notes": ["Charges from +3 to −1 were calculated, in a supercell of 50 atoms whose images lie 11.6 Å apart. There, at one mean-value k-point, away from Γ, VASP relaxed 18 defect structures with PBEsol, and then, with r²SCAN+rVV10, the best at each charge that the defect held. A relaxation stops, often at its first step in the second functional, once it is predicted to gain under 4 meV more in the first or 8 meV in the second, and that gain is counted. One that runs out of steps may have up to 50 meV left. The size correction (after Kumagai and Oba) uses a static permittivity of 14 to 21 by axis."], "caution": "Some of these results are doubtful; see the notes after them.", "structure": {"cell": {"a": 6.443, "b": 12.456, "c": 6.173}, "sites": [["Sr", "8j", 0.1912, 0.3594, 0], ["Zn", "4a", 0, 0, 0.25], ["P", "8j", 0.2089, 0.1109, 0]], "relaxed_in": "r²SCAN+rVV10", "starting_structure": "a calculated one from the Open Quantum Materials Database"}, "values": {"host_band_gap_eV": 1.4, "stable_charges": [2, 0, -1], "transition_levels": [{"charges": "+2/0", "above_valence_band_eV": 0.08, "below_conduction_band_eV": 1.32}, {"charges": "0/-1", "above_valence_band_eV": 0.8, "below_conduction_band_eV": 0.6}], "formation_energy_with_fermi_level_at_valence_band_top_eV": {"+2": 2.7, "+1": 3.1, "0": 2.85, "-1": 3.65}, "formation_energy_with_fermi_level_in_mid_gap_eV": 2.85, "growth_for_these_energies": {"favours_the_defect": "most", "chemical_potentials_from_elements_at_0_K_eV": {"C": -0.07, "P": -1.82}, "in_equilibrium_with": ["solid Sr₄Zn₅₁ from the Materials Project", "solid Sr₃P₂ from the Materials Project", "solid Sr₂C₆P from our own calculations"]}, "unpaired_electrons": {"+2": 1, "0": 1, "-1": 0}, "capture_of_a_carrier": {"charge_before": -1, "captures": "hole", "zero_phonon_line_eV": 0.8, "relaxation_energy_eV": 0.34, "mean_phonon_energy_meV": 24, "huang_rhys_factor": 13.8, "classical_barrier_to_nonradiative_capture_eV": 0.16, "emission_peak_if_radiative_eV": 0.46, "emission_width_at_300_K_eV": 0.32}}, "ground_state": {"method": "r²SCAN+rVV10", "program": "our DFT code", "energy_above_hull_meV_per_atom": 0, "magnetic_order": "none"}, "notes_on_the_results": {"notes": ["Aligned by the mean electrostatic potential, HSE06's valence-band top lies 0.27 eV below r²SCAN+rVV10's, and its conduction-band bottom 0.14 eV above r²SCAN+rVV10's, whose gap is 0.99 eV with the supercell's settings. Unless it is said below, a deep level stays put while those edges move, so its depth changes by that edge's shift.", "The level (+2/0) takes more than one electron at once (negative U), and there the charge +1 lies 0.32 eV higher.", "At a charge of −1, it has 2 Zn at 2.10 Å and 5 Sr at 2.78 to 3.23 Å, where P had 2 Zn at 2.47 Å and 6 Sr at 3.10 to 3.36 Å (of which 1 Sr is now 3.56 Å away). At a charge of 0, with one unpaired electron and 72% of the atoms' spin on one C, it has 2 Zn at 2.12 Å and 6 Sr at 2.93 to 3.52 Å, where P had 2 Zn at 2.47 Å and 6 Sr at 3.10 to 3.36 Å. At a charge of +2, with one unpaired electron and 59% of the atoms' spin on one C, it has 1 P at 1.78 Å, 2 Zn at 1.93 Å and 2 Sr at 2.63 Å, where P had 2 Zn at 2.47 Å and 6 Sr at 3.10 to 3.36 Å (of which 4 Sr are now 4.60 to 5.37 Å away), and lies 2.3 Å off the site.", "At a charge of −1 the defect can capture a hole from the valence-band top, which frees 0.80 eV. The atoms then move, by 2.5 amu^½ Å in mass-weighted distance, and give 0.34 eV to phonons, so the emission peaks at 0.46 eV. Of that relaxation, 0.13 eV is the correction for the cell's size, mostly for the ions' polarisation beyond it. The motion and its forces are only those within the cell. By the forces that set off that motion, the phonons' mean energy is 24 meV, and so the Huang–Rhys factor is 14. That makes the band 0.21 eV wide at half its height in the cold, and 0.32 eV at 300 K. The two states' parabolas cross 0.16 eV up, which is the classical barrier to capture without light. Any error in HSE06's gap passes into these energies. Stiff modes rule the phonons' mean energy, so the Huang–Rhys factor is a lower bound. In our tests in GaN, this method's emission peaks were 0.15 to 0.9 eV too low.", "That near the valence-band top, and at so high a charge, (+2/0) may not lie in the gap at all, given the error of the correction for the cell's size.", "These numbers aren't settled, and are only for information. With the Fermi level at the valence-band top, the formation energy came out at 2.84 eV at a charge of +3.", "The level (+2/0) lies inside r²SCAN's own valence band, and would leave the gap if it moved with that edge to HSE06's. At a charge of +2 it has moved so far that it is really an interstitial beside a vacancy. Only the nearest neighbours are listed, so longer bonds may be left out.", "The remaining notes are on the crystal's structure and ground state.", "At its size, the gap in r²SCAN+rVV10 is typically 20 to 40% too narrow, by our tests, and can be under half the real one."]}, "run_times": {"this_property": ["Our DFT code, r²SCAN single point, 2 runs (10 atoms): 10 s (36 k-points) and 14 s (147 k-points) on 4 vCPUs (AMD EPYC).", "Our DFT code, r²SCAN single point with band energies, 2 runs (10 atoms, 36 k-points): 8 s (bands at 8 k-points) and 21 s (bands at 63 k-points) on 4 vCPUs (AMD EPYC).", "Our DFT code, HSE06 single point with band energies (10 atoms, 75 k-points, bands at 1 k-point): 2.1 min on 16 vCPUs (Intel Xeon).", "Our DFT code, r²SCAN single point with band energies (10 atoms, 75 k-points, bands at 4 k-points): 10 s on 4 vCPUs (Intel Xeon).", "Our DFT code, r²SCAN DFPT Γ-point phonons, permittivity and Born charges with their ground state (10 atoms, 96 k-points, further k-points of its own for the field's response): 40 s on 16 vCPUs (Intel Xeon).", "pydefect, finite-size charge corrections, 21 runs: 1 to 2 s each on 4 vCPUs, summing to 27 s.", "Its runs, timed or not, include those on the perfect crystal, and any on an element, but not those behind its hull of competing phases."]}}